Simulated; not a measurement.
{"formula": "WO2", "space_group": "P2_1/c", "property": "relaxed structure and ground state", "method": {"name": "r²SCAN+rVV10", "program": "dft", "spin_orbit_shift_from": {"band gap": "r²SCAN+rVV10+SOC", "formation energy": "r²SCAN+rVV10+SOC"}, "in_general": "The crystal is relaxed with density functional theory in a plane-wave PAW code, using r²SCAN+rVV10, with spin. That is r²SCAN, a meta-GGA functional, with the nonlocal rVV10 term for dispersion forces. DFT starts from a learned potential's guess (PET-MAD or PET-OMat) where that lies near the starting structure, and from the starting structure too where the guess goes far. A few collinear magnetic orders are tried wherever a moment survives, and the relaxation keeps the starting symmetry unless such an order lowers it. All this is at 0 K, for perfectly ordered crystals, without zero-point energy, spin–orbit coupling or a Hubbard U."}, "structure": {"cell": {"a": 5.546, "b": 4.905, "c": 5.657, "beta": 120.73}, "sites": [["W", "4e", 0.2291, 0.0072, 0.2144], ["O", "4e", 0.1148, 0.7192, 0.3776], ["O", "4e", 0.3894, 0.1973, 0.5932]], "relaxed_in": "r²SCAN+rVV10", "starting_structure": "a guess that was made from an entry of the Crystallography Open Database, and that a learned potential may have relaxed", "before_relaxation": {"space_group": "P2_1/c", "cell": {"a": 5.564, "b": 4.899, "c": 5.664, "beta": 120.44}, "sites": [["W", "4e", 0.2309, 0.0088, 0.2162], ["O", "4e", 0.1138, 0.7212, 0.3793], ["O", "4e", 0.3901, 0.1981, 0.5916]]}}, "values": {"volume_Å3_per_atom": 11.02, "density_g_per_cm3": 10.84, "formation_energy_eV_per_atom": -2.137, "cohesive_energy_eV_per_atom": 6.84, "band_gap_eV": 0.0, "formation_energy_with_spin_orbit_eV_per_atom": -2.119, "band_gap_with_spin_orbit_eV": 0.0, "magnetic_order": "none"}, "notes_on_the_results": {"notes": ["Relaxed WO₂: space group P2_1/c, 12 atoms in the primitive cell, 11.02 Å³ per atom, 10.84 g/cm³", "Neighbours: W has 6 O at 1.96 to 2.08 Å and 1 W at 2.46 Å [WO₆ octahedron, angles 83 to 104°]. O1 has 3 W (1 at 1.96, 1 at 1.99 and 1 at 2.01 Å). O2 has 3 W (1 at 2.00, 1 at 2.07 and 1 at 2.08 Å).", "Formation energy: −2.137 eV per atom, from bcc W (space group Im-3m) and O₂ molecules.", "Cohesive energy: 6.84 eV per atom, from free atoms. The elements' own are W 8.40, O 2.85. The calculated values leave out spin–orbit coupling, which lowers the cohesive energy of this crystal by 0.14 eV per atom, to 6.70. That estimate combines the change in its formation energy with those in the elements' own cohesive energies.", "Magnetism: no moments. No lower state came from starting with parallel or opposed spins.", "Band gap (r²SCAN+rVV10): none, so it is a metal. Its electrons could fill whole bands, but these overlap the next by at least 0.73 eV. The density of states at the Fermi level, averaged over about 0.1 eV, is 0.13 per eV per atom.", "In r²SCAN+rVV10 it is a metal with spin–orbit coupling and without it. The coupling hardly changes the density of states at the Fermi level.", "In r²SCAN+rVV10 the coupling raises the formation energy by 0.018 eV per atom, to −2.119."]}, "run_times": {"this_calculation": ["The learned potential PET-MAD, first guess at the structure, which DFT may not use (12 atoms): 10 s on 4 vCPUs (Intel Xeon).", "r²SCAN+rVV10 single point, 4 runs (12 atoms): from 5 s (120 k-points, light settings) to 7 s (64 k-points, spin-polarised) on 4 vCPUs (AMD EPYC), summing to 22 s.", "r²SCAN+rVV10 single point, 8 runs: from 3 s (12 atoms, 120 k-points, spin-polarised, light settings) to 15 s (12 atoms, 672 k-points) on 16 vCPUs, summing to 60 s.", "r²SCAN+rVV10 relaxation (12 atoms, 288 k-points, 7 steps): 16 s on 16 vCPUs (Intel Xeon).", "r²SCAN+rVV10 single point with band energies (12 atoms, 320 k-points, bands at 442 k-points): 14 s on 16 vCPUs (Intel Xeon).", "r²SCAN+rVV10 single point with density of states (12 atoms, 126 k-points, 1,008-point k-mesh for the density of states): 6 s on 16 vCPUs (AMD EPYC).", "r²SCAN+rVV10+SOC single point with density of states (12 atoms, 126 k-points, 1,008-point k-mesh for the density of states): 16 s on 16 vCPUs (AMD EPYC).", "Together these used 32 vCPU-minutes."]}}